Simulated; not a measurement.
{"formula": "Sn2OF2", "space_group": "P4_2/nmc", "property": "orbital make-up of the electronic states", "method": {"name": "r²SCAN, with Löwdin's projections of the states", "program": "our DFT code", "known_error": "In our tests on 61 crystals, our DFT code and VASP agreed within 0.05 eV on a centre and 1 point on a share nine times in ten, but another choice of orbitals often changes a share by 10 to 60% of itself, and typically moves a centre by 0.1 eV, or by 0.3 for an early metal's d and 0.7 for a metal's p."}, "notes": ["Our DFT code projects the states on free atoms' orbitals, made orthogonal by Löwdin's method, and our own script averages over energy, so counts and shares are approximate.", "A shell's centre is the mean energy of the middle 80% of its filled states, over all its element's atoms, and its marks are the means around their 10% and 90% points. Its count includes its share of the bonds, so a formally empty shell has one too.", "What a shell has below the lowest energy that is counted, as in the 2s bands of N, O and F, is left out, so its count can be short.", "Energies are from the valence-band top, and states are counted down to −12 eV, or −17 for Sn 5s. A shell may have gaps between its marks, so its centre is a mean and needn't be a level. Weight in a distant band can pull a mark far out, and the centre too.", "The shares of the highest filled and the lowest empty state are means over any states that are degenerate with them. Those within 0.3 eV can differ, since a flatter band nearby can outweigh that state.", "The rest of the states lies in shells that aren't named, such as most elements' outer s, or in no orbital, as between the atoms.", "These states are calculated without spin–orbit coupling, which would split Sn 5p.", "The remaining notes are on the crystal's structure and ground state.", "The gap in r²SCAN is typically 20 to 30% too narrow, by our tests."], "caution": "The crystal's structure or ground state is in some doubt; see the notes after the results.", "values": {"filled_shells": {"Sn 5s": {"electrons_per_atom": 1.7, "centre_eV": -4.18, "lower_mark_eV": -7.8, "upper_mark_eV": -0.5}, "Sn 5p": {"electrons_per_atom": 1.0, "centre_eV": -3.84, "lower_mark_eV": -6.1, "upper_mark_eV": -0.7}, "O 2p": {"electrons_per_atom": 5.0, "centre_eV": -3.76, "lower_mark_eV": -6.9, "upper_mark_eV": -1.3}, "F 2p": {"electrons_per_atom": 5.6, "centre_eV": -4.95, "lower_mark_eV": -6.7, "upper_mark_eV": -3.1}}, "shares_within_0.3_eV_of_the_valence_band_top_percent": {"Sn 5s": 51, "O 2p": 18, "F 2p": 16, "Sn 5p": 14, "the rest": 1}, "shares_within_0.3_eV_of_the_conduction_band_bottom_percent": {"Sn 5p": 76, "F 2p": 4, "Sn 5s": 3, "O 2p": 2, "the rest": 14}, "shares_of_the_highest_filled_state_percent": {"Sn 5s": 51, "O 2p": 18, "F 2p": 16, "Sn 5p": 13, "the rest": 1}, "shares_of_the_lowest_empty_state_percent": {"Sn 5p": 73, "Sn 5s": 5, "O 2p": 2, "the rest": 19}}, "structure": {"origin_choice": 2, "cell": {"a": 7.864, "c": 5.582}, "sites": [["Sn", "8g", 0.25, 0.0216, 0.0553], ["O", "4d", 0.25, 0.25, 0.3579], ["F", "8f", 0.5527, 0.4473, 0.25]], "relaxed_in": "r²SCAN", "starting_structure": "a calculated one from the Open Quantum Materials Database"}, "ground_state": {"method": "r²SCAN", "program": "our DFT code", "energy_above_hull_meV_per_atom": 86, "magnetic_order": "none"}, "notes_on_the_results": {"notes": ["The remaining notes are on the crystal's structure and ground state.", "Another structure of this formula, a measured one (COD 2106752) in space group C2/m, lies 78 meV per atom below the crystal."]}, "run_times": {"this_property": ["Our DFT code, r²SCAN single point with density of states (20 atoms, 80 k-points, 490-point k-mesh for the density of states): 22 s on 16 vCPUs (AMD EPYC)."]}}